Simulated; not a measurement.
{"formula": "BaVP", "space_group": "P4/nmm", "property": "orbital make-up of the electronic states", "method": {"name": "r²SCAN+rVV10, with Löwdin's projections of the states", "program": "our DFT code", "known_error": "In our tests on 61 crystals, our DFT code and VASP agreed within 0.05 eV on a centre and 1 point on a share nine times in ten, but another choice of orbitals often changes a share by 10 to 60% of itself, and typically moves a centre by 0.1 eV, or by 0.3 for an early metal's d and 0.7 for a metal's p."}, "notes": ["Our DFT code projects the states on free atoms' orbitals, made orthogonal by Löwdin's method, and our own script averages over energy, so counts and shares are approximate.", "A shell's centre is the mean energy of the middle 80% of its filled states, over all its element's atoms, and its marks are the means around their 10% and 90% points. Its count includes its share of the bonds, so a formally empty shell has one too.", "Energies are from the Fermi level, and states are counted down to −17 eV. A shell may have gaps between its marks, so its centre is a mean and needn't be a level. Weight in a distant band can pull a mark far out, and the centre too.", "Densities of states are of both spins, and are converged to about 5%, except beside narrow peaks and in dips. Those at the Fermi level are averaged over about 0.1 eV, so beside a steep edge they take in its tail.", "The rest of the states lies in shells that aren't named, such as most elements' outer s, or in no orbital, as between the atoms. Most metals' empty p shells aren't projected on, so their neighbours' counts and shares take in part of that weight.", "The empty d shell of Ba is projected on for the shares, and not for the counts.", "The d shell of Ba is wide enough to take in part of the neighbours' states, so its weight at the Fermi level can be too high.", "These states are calculated without spin–orbit coupling, which would split Ba 5p."], "caution": "The crystal's structure or ground state is in some doubt; see the notes after the results.", "structure": {"origin_choice": 2, "cell": {"a": 3.879, "c": 10.648}, "sites": [["Ba", "2c", 0.25, 0.25, 0.2958], ["V", "2a", 0.75, 0.25, 0], ["P", "2c", 0.25, 0.25, 0.8608]], "relaxed_in": "r²SCAN+rVV10", "starting_structure": "a calculated one from the Alexandria database"}, "values": {"filled_shells": {"Ba 5p": {"electrons_per_atom": 6.0, "centre_eV": -14.2, "lower_mark_eV": -14.7, "upper_mark_eV": -13.5}, "V 3d": {"electrons_per_atom": 4.0, "centre_eV": -1.82, "lower_mark_eV": -4.6, "upper_mark_eV": -0.6}, "P 3p": {"electrons_per_atom": 4.3, "centre_eV": -3.56, "lower_mark_eV": -4.8, "upper_mark_eV": -2.1}}, "states_at_the_fermi_level_per_eV_per_atom": 0.17, "mean_states_per_eV_per_atom_in_ranges_from_the_fermi_level": {"−1.5 to 0 eV": 0.82, "−0.3 to 0 eV": 0.26, "0 to 0.3 eV": 0.47, "0 to 1.5 eV": 0.9}, "shares_at_the_fermi_level_percent": {"V 3d": 43, "Ba 5d": 39, "P 3p": 4, "the rest": 15}, "states_at_the_fermi_level_per_eV_per_atom_of_its_element": {"Ba 5d": 0.19, "V 3d": 0.21, "P 3p": 0.019}}, "ground_state": {"method": "r²SCAN+rVV10", "program": "our DFT code", "energy_above_hull_meV_per_atom": 92, "magnetic_order": "antiferromagnetic"}, "notes_on_the_results": {"notes": ["Within 1.5 eV of the Fermi level the density of states, per eV and atom and averaged over about 0.1 eV, is highest (1.72) at +1.45 eV. Within 1.5 eV of the Fermi level it is lowest (0.13) at −0.05 eV.", "The remaining notes are on the crystal's structure and ground state.", "Only some starts reach its moments, and DFT often gives such a metal moments that the real one lacks, so this one's may not be real."]}, "run_times": {"this_property": ["Our DFT code, r²SCAN+rVV10 single point with density of states, 2 runs (6 atoms, 324 k-points, 2,023-point k-mesh for the density of states, spin-polarised): 60 to 66 s each on 16 vCPUs (Intel Xeon).", "Of these, the runs added for the analysis of the shells (methods run: r²SCAN+rVV10) used 16 vCPU-minutes.", "Of these, the runs added for the analysis of the Fermi level (methods run: r²SCAN+rVV10) used 18 vCPU-minutes.", "A calculation may also rest on runs that weren't added for it."]}}